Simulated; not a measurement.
{"formula": "KN5", "space_group": "Pnma", "property": "refractive index and optical absorption", "method": {"name": "r²SCAN by independent particles, moved to HSE06's gap, without excitons, local fields, phonons or spin–orbit coupling", "program": "dft", "known_error": "In our tests on 54 crystals with direct gaps over 1.2 eV, it missed the refractive index measured below the gap by 3% on average, while Abbe numbers were about a quarter too high, and absorption near the edge was often only half the measured."}, "notes": ["Local fields, which are strong in a molecule or a molecular ion, would lower the index most along its bonds, and can halve the birefringence.", "The onsets share the error of HSE06's gap. In our tests on 19 crystals other than halides to which it gave over 6 eV, HSE06 missed the measured gap, mostly an edge of absorption, by 0.65 eV on average, and was usually too narrow.", "Coordinates of k are in the reciprocal axes of the conventional cell.", "The remaining notes are on the crystal's structure and ground state.", "One of its competing phases is an azide, and r²SCAN makes azides too stable beside N₂. So an azide can seem stable though the real one would release energy by giving off N₂.", "The gap in r²SCAN is typically 20 to 30% too narrow, by our tests."], "values": {"refractive_index_at_long_wavelengths": 1.58, "electronic_permittivity": 2.51, "refractive_index_at_589_nm": 1.6, "refractive_index_at_589_nm_by_polarisation": {"along a": 1.5, "along b": 1.68, "along c": 1.62}, "birefringence_at_long_wavelengths": 0.178, "birefringence_at_589_nm": 0.186, "abbe_number": 54, "onset_of_direct_absorption_at_1_per_μm_eV": 7.53, "onset_above_band_gap_eV": 0.03, "onset_of_direct_absorption_at_10_per_μm_eV": 7.73, "direct_absorption_at_589_nm_per_μm": 0, "efficiency_of_an_ideal_solar_cell_0.5_μm_thick_by_direct_absorption_percent": 0.0}, "structure": {"cell": {"a": 7.902, "b": 6.351, "c": 7.333}, "sites": [["K", "4c", 0.0684, 0.25, 0.1545], ["N", "4c", 0.2254, 0.25, 0.5251], ["N", "8d", 0.0935, 0.1462, 0.7622], ["N", "8d", 0.1752, 0.0818, 0.6162]], "relaxed_in": "r²SCAN", "starting_structure": "a measured one from the Crystallography Open Database"}, "ground_state": {"method": "r²SCAN", "program": "dft", "energy_above_hull_meV_per_atom": 125, "magnetic_order": "none"}, "notes_on_the_results": {"notes": ["Every transition is moved up by 1.45 eV, which makes the least direct gap 7.53 eV, as in HSE06. The band gap in HSE06 is 7.50 eV, and without phonons nothing is absorbed between the two.", "The transition across r²SCAN's least direct gap, at the zone-boundary point k = (0, 0.5, 0.5), is weak: its Kane energy 2|p|²/m is 0.09 eV, as a mean over polarisations (0.00 along a, 0.01 along b and 0.26 along c). Several states lie at each end, and the Kane energy is summed over those at one end. The first transition at that point whose mean Kane energy is 1 eV or more lies 0.70 eV higher.", "Some polarisation reaches 1 per μm at 7.53 eV, and at 7.63 eV all of them do, a spread of 0.10 eV. By axis, it is first reached at 7.63 eV along a, 7.53 eV along b and 7.53 eV along c.", "Up to 15 eV, the mean ε₂, smoothed, has peaks of 11 at 8.6 eV, 1.8 at 11.8 eV and 2.4 at 13.9 eV."]}, "run_times": {"this_property": ["HSE06 single point with band energies (24 atoms, 3×3×3 k-mesh, bands at 9 k-points): 29 s on 16 vCPUs (AMD EPYC).", "r²SCAN single point with independent-particle optics, 2 runs (24 atoms, 48 k-points): 25 s (1 k-point for the optics, 52 empty bands) and 7.5 min (82 empty bands) on 4 vCPUs (AMD EPYC).", "Together these used 40 vCPU-minutes."]}}